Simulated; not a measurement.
{"series": "elimination from an adsorbed fragment, as the crystal changes (reaction: GeH₃* → GeH* + H₂(g); face: (110); cover of the other sites: H; site: two bonded surface atoms)", "what_changes": "the crystal", "about": "These values are gathered from the members' own records, and the series may have further members that aren't given here. A pair of members is compared in the methods that have both. The methods disagree on it if two put it in opposite orders, each by more than any stated margin, and it's otherwise too close to tell if one is within that margin. Signs are counted likewise. A percentage is null where the mean size is within the margin. Agreement between methods doesn't show that they're right.", "quantities": [{"quantity": "the largest rise on the whole way from the reactants to the products, any desorption included, in eV", "methods_and_checks": ["Plane-wave PAW DFT on slabs in the DFT code, with no zero-point terms. A learned potential proposed the structures, r²SCAN+rVV10 converged them, and any other method is a single point on those. This sort of step hasn't been checked against measurements. Where 17 of our saddles' energies from the gas were set against experiments, mostly for small molecules on silicon and metals, r²SCAN+rVV10 was off by 0.38 eV on average (70% of their mean size), and too low in 16. On the same structures the error was 0.30 eV (55%) in rev-vdW-DF2, 0.28 eV (51%) in RPBE. RPBE has no dispersion term, so can put a state that dispersion binds, as it does a large adsorbed molecule, far too high. The methods' agreement is therefore also counted without it. A value “on a cluster” is a hybrid's on the slab, corrected to the named method on a cluster that is cut from it, and so isn't independent of that hybrid's."], "members": [{"member": "Ge, at two bonded surface atoms (Ge–GeH₃ and Ge–H)", "note": "Its own record lists a doubt.", "r²SCAN+rVV10": 1.73, "CCSD(T) on a cluster": 1.92, "HSE06-D3(BJ)": 1.77, "rev-vdW-DF2": 1.54, "RPBE": 1.6, "ωB97M-V": 1.88}, {"member": "Si, at two bonded surface atoms (Si–GeH₃ and Si–H)", "note": "Its own record lists a doubt. One of its bonds parts where no saddle was located, so its value may be too low.", "r²SCAN+rVV10": 1.71, "CCSD(T) on a cluster": 1.89, "HSE06-D3(BJ)": 1.75, "rev-vdW-DF2": 1.53, "RPBE": 1.6, "ωB97M-V": 1.85}], "agreement": {"margin": 0.03, "all methods but CCSD(T) on a cluster and RPBE": {"on_each_member's_sign": {"agree": 2, "disagree": 0}, "on_each_pair's_order": {"agree": 0, "disagree": 0, "too_close_to_tell": 1}}, "all methods": {"on_each_member's_sign": {"agree": 2, "disagree": 0}, "on_each_pair's_order": {"agree": 0, "disagree": 0, "too_close_to_tell": 1}}, "HSE06-D3(BJ) against r²SCAN+rVV10": {"on_each_member's_sign": {"agree": 2, "disagree": 0}, "on_each_pair's_order": {"agree": 0, "disagree": 0, "too_close_to_tell": 1}, "mean_difference": 0.04, "mean_absolute_difference_as_percent_of_the_mean_size": 2.3, "mean_absolute_difference_in_changes_between_members_as_percent_of_their_mean_size": null}, "rev-vdW-DF2 against r²SCAN+rVV10": {"on_each_member's_sign": {"agree": 2, "disagree": 0}, "on_each_pair's_order": {"agree": 0, "disagree": 0, "too_close_to_tell": 1}, "mean_difference": -0.185, "mean_absolute_difference_as_percent_of_the_mean_size": 10.8, "mean_absolute_difference_in_changes_between_members_as_percent_of_their_mean_size": null}, "ωB97M-V against r²SCAN+rVV10": {"on_each_member's_sign": {"agree": 2, "disagree": 0}, "on_each_pair's_order": {"agree": 0, "disagree": 0, "too_close_to_tell": 1}, "mean_difference": 0.145, "mean_absolute_difference_as_percent_of_the_mean_size": 8.4, "mean_absolute_difference_in_changes_between_members_as_percent_of_their_mean_size": null}, "CCSD(T) on a cluster against r²SCAN+rVV10": {"on_each_member's_sign": {"agree": 2, "disagree": 0}, "on_each_pair's_order": {"agree": 0, "disagree": 0, "too_close_to_tell": 1}, "mean_difference": 0.185, "mean_absolute_difference_as_percent_of_the_mean_size": 10.8, "mean_absolute_difference_in_changes_between_members_as_percent_of_their_mean_size": null}, "RPBE against r²SCAN+rVV10": {"on_each_member's_sign": {"agree": 2, "disagree": 0}, "on_each_pair's_order": {"agree": 0, "disagree": 0, "too_close_to_tell": 1}, "mean_difference": -0.12, "mean_absolute_difference_as_percent_of_the_mean_size": 7.0, "mean_absolute_difference_in_changes_between_members_as_percent_of_their_mean_size": null}}}, {"quantity": "the reaction energy, in eV", "methods_and_checks": ["Plane-wave PAW DFT on slabs in the DFT code, with no zero-point terms. A learned potential proposed the structures, r²SCAN+rVV10 converged them, and any other method is a single point on those. This sort of step hasn't been checked against measurements. Where 17 of our saddles' energies from the gas were set against experiments, mostly for small molecules on silicon and metals, r²SCAN+rVV10 was off by 0.38 eV on average (70% of their mean size), and too low in 16. On the same structures the error was 0.30 eV (55%) in rev-vdW-DF2, 0.28 eV (51%) in RPBE. RPBE has no dispersion term, so can put a state that dispersion binds, as it does a large adsorbed molecule, far too high. The methods' agreement is therefore also counted without it. A value “on a cluster” is a hybrid's on the slab, corrected to the named method on a cluster that is cut from it, and so isn't independent of that hybrid's."], "members": [{"member": "Ge, at two bonded surface atoms (Ge–GeH₃ and Ge–H)", "note": "Its own record lists a doubt.", "r²SCAN+rVV10": 1.23, "HSE06-D3(BJ)": 1.26, "rev-vdW-DF2": 0.85, "RPBE": 0.8, "ωB97M-V": 1.45}, {"member": "Si, at two bonded surface atoms (Si–GeH₃ and Si–H)", "note": "Its own record lists a doubt.", "r²SCAN+rVV10": 1.39, "CCSD(T) on a cluster": 1.51, "HSE06-D3(BJ)": 1.39, "rev-vdW-DF2": 1.08, "RPBE": 1.03, "ωB97M-V": 1.5}], "agreement": {"margin": 0.03, "all methods but RPBE and CCSD(T) on a cluster": {"on_each_member's_sign": {"agree": 2, "disagree": 0}, "on_each_pair's_order": {"agree": 1, "disagree": 0}}, "all methods": {"on_each_member's_sign": {"agree": 2, "disagree": 0}, "on_each_pair's_order": {"agree": 1, "disagree": 0}}, "HSE06-D3(BJ) against r²SCAN+rVV10": {"on_each_member's_sign": {"agree": 2, "disagree": 0}, "on_each_pair's_order": {"agree": 1, "disagree": 0}, "mean_difference": 0.015, "mean_absolute_difference_as_percent_of_the_mean_size": 1.1, "mean_absolute_difference_in_changes_between_members_as_percent_of_their_mean_size": 18.8}, "rev-vdW-DF2 against r²SCAN+rVV10": {"on_each_member's_sign": {"agree": 2, "disagree": 0}, "on_each_pair's_order": {"agree": 1, "disagree": 0}, "mean_difference": -0.345, "mean_absolute_difference_as_percent_of_the_mean_size": 26.3, "mean_absolute_difference_in_changes_between_members_as_percent_of_their_mean_size": 43.8}, "ωB97M-V against r²SCAN+rVV10": {"on_each_member's_sign": {"agree": 2, "disagree": 0}, "on_each_pair's_order": {"agree": 1, "disagree": 0}, "mean_difference": 0.165, "mean_absolute_difference_as_percent_of_the_mean_size": 12.6, "mean_absolute_difference_in_changes_between_members_as_percent_of_their_mean_size": 68.7}, "RPBE against r²SCAN+rVV10": {"on_each_member's_sign": {"agree": 2, "disagree": 0}, "on_each_pair's_order": {"agree": 1, "disagree": 0}, "mean_difference": -0.395, "mean_absolute_difference_as_percent_of_the_mean_size": 30.2, "mean_absolute_difference_in_changes_between_members_as_percent_of_their_mean_size": 43.8}}}]}